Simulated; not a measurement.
{"formula": "Au(BF4)F", "space_group": "P4/n", "property": "relaxed structure and formation energy", "method": {"name": "r²SCAN", "program": "dft", "known_error": "On oxides and halides in our tests, it missed measured formation enthalpies by 0.07 eV per atom and volumes by 1% on average. Its competing phases and elements may have used any of our builds. Put on one zero, their energies agreed within 0.13 meV per atom in nine of ten, but about one magnetic run in fifty ended in another state."}, "notes": ["A learned potential took the relaxation's first steps, and DFT finished it. No distortion of lower symmetry was looked for, except any that an order of spins or orbitals brings, so the crystal may be unstable against one.", "The values with spin–orbit coupling rest on a further run, with no atom moved and the spins started along c. All the others leave it out.", "The hull is built from a list of measured and predicted phases of these elements, in the same method. Most of those were relaxed by a learned potential and then loosely by DFT, which in a few left the potential's cell as it was.", "In our tests the cohesive energies of 22 transition metals missed by 0.4 eV per atom on average, and a compound carries its elements' errors in proportion.", "A label such as F1 counts that element's sites, in the structure's order.", "The formation energy is relative to fcc Au, α-rhombohedral B and F₂ molecules.", "Our list of phases has no other structure of this formula, so none was compared.", "Its gap is called direct or indirect in the zone of the magnetic cell, which is twice as large as the crystal's primitive cell and folds its bands.", "With spin–orbit coupling a gap in r²SCAN is usually too narrow, so it needn't be nearer the real one than the gap without.", "r²SCAN can choose the wrong magnetic order, or give one to a crystal that really has none."], "caution": "Some of these results are doubtful; see the notes after them.", "values": {"formation_energy_eV_per_atom": -2.124, "energy_above_hull_meV_per_atom": 34, "cohesive_energy_eV_per_atom": 4.12, "band_gap_eV": 0.93, "gap_is_direct": false, "least_direct_gap_eV": 0.97, "density_g_per_cm3": 5.5, "volume_Å3_per_atom": 13.05, "magnetic_order": "antiferromagnetic", "kind_of_order_is_decided_in_this_method": true, "net_moment_μB_per_formula_unit": 0.0, "formation_energy_with_spin_orbit_eV_per_atom": -2.128, "band_gap_with_spin_orbit_eV": 0.76, "dimensions_of_bonding": 3, "is_polar": false, "nearest_neighbours_Å": {"B–F": 1.4, "Au–F": 2.04}, "neighbours": {"Au": "6 F (2 at 2.04 and 4 at 2.43 Å, the nearest two 180° apart)", "B": "4 F at 1.40 Å", "F1": "2 Au at 2.04 Å (180° apart)", "F2": "1 B at 1.40 Å and 1 Au at 2.43 Å (B–F–Au 124°)"}, "lowest_mixture_of_other_formulas": [{"formula": "BF3", "space_group": "P2_1/c", "share_of_atoms": 0.571, "formation_energy_eV_per_atom": -2.998, "structure_is_from": "the Materials Project"}, {"formula": "Au3F8", "space_group": "P2_1/c", "share_of_atoms": 0.393, "formation_energy_eV_per_atom": -1.132, "structure_is_from": "the Materials Project"}, {"formula": "Au", "share_of_atoms": 0.036}], "energy_above_that_mixture_meV_per_atom": 34}, "structure": {"origin_choice": 2, "cell": {"a": 6.693, "c": 4.079}, "sites": [["Au", "2c", 0.25, 0.25, 0.1644], ["B", "2a", 0.25, 0.75, 0], ["F", "2c", 0.25, 0.25, 0.6645], ["F", "8g", 0.1017, 0.6628, 0.8034]], "relaxed_in": "r²SCAN", "before_relaxation": {"source": "a guess, made by putting other elements into another crystal's structure, and relaxing or resizing it with learned potentials", "space_group": "P4/n", "origin_choice": 2, "cell": {"a": 6.73, "c": 4.074}, "sites": [["Au", "2c", 0.25, 0.25, 0.1454], ["B", "2a", 0.25, 0.75, 0], ["F", "2c", 0.25, 0.25, 0.646], ["F", "8g", 0.0996, 0.6673, 0.8038]]}}, "notes_on_the_results": {"notes": ["Through its 6 F, Au shares corners with 2 Au (Au–F–Au 180°) and 4 B. Through its 4 F, B shares corners with 4 Au.", "The relaxed crystal is itself among the listed phases, one built by analogy with a form of AgBF₅.", "Without a U, the gap in r²SCAN of a compound with moments on an open d shell can be several times too narrow."]}, "run_times": {"relaxation_and_ground_state": ["The learned potential PET-MAD, first guess at the structure, which DFT may not use (14 atoms): 12 s on 4 vCPUs (AMD EPYC).", "r²SCAN single point, 9 runs (14 atoms): from 6 s (126 k-points, light settings) to 14 s (90 k-points, spin-polarised, light settings) on 4 vCPUs (AMD EPYC), summing to 80 s.", "r²SCAN single point, 6 runs (28 atoms, spin-polarised, light settings): from 6 s (54 k-points) to 16 s (64 k-points) on 16 vCPUs (AMD EPYC), summing to 60 s.", "r²SCAN relaxation, 5 runs: from 8 s (14 atoms, 192 k-points, 5 steps) to 20 s (28 atoms, 96 k-points, spin-polarised, 5 steps) on 16 vCPUs, summing to 70 s.", "r²SCAN single point with band energies, 4 runs (28 atoms, spin-polarised): from 10 s (32 k-points, bands at 13 k-points) to 50 s (96 k-points, bands at 141 k-points) on 16 vCPUs (AMD EPYC), summing to 1.8 min.", "r²SCAN+SOC single point with band energies, 2 runs (28 atoms, 32 k-points): 29 s (with a search for the band edges over many further k-points) and 34 s (bands at 13 k-points) on 16 vCPUs (AMD EPYC).", "Together these used 86 vCPU-minutes."]}}